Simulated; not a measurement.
{"formula": "Y12Fe6Sn", "space_group": "Im-3", "property": "magnetic ground state among collinear orders", "method": {"name": "r²SCAN", "program": "dft", "known_error": "On metals of V to Ni other than oxides and halides in our tests, it told rightly whether a magnet has a net moment or is an antiferromagnet in 82 of 96, made strong magnets' net moments 14% too large on average, and gave moments to 13 of 22 that have no magnetic order. Its competing phases and elements may have used any of our builds. Put on one zero, their energies agreed within 0.13 meV per atom in nine of ten, but about one magnetic run in fifty ended in another state."}, "notes": ["The moments are spins alone, and a site's is that within a sphere whose radius is about 0.4 of its atom's shortest bond.", "The values with spin–orbit coupling rest on a further run, with no atom moved and the spins started along c. All the others leave it out.", "Moments that are too large can reverse the polarisation's sign, as they do in iron.", "r²SCAN puts the magnetic metals Cr, Fe and Co too low in energy beside many of their compounds, so one that has been made can seem unstable, most of all where that element is among its competing phases.", "In our tests r²SCAN made most magnetic metals' net moments too large, a few by over half. A weak moment can be several times too large, and even a large one may not be real."], "caution": "Some of these results are doubtful; see the notes after them.", "structure": {"cell": {"a": 9.835}, "sites": [["Y", "24g", 0, 0.1941, 0.297], ["Fe", "12e", 0.1108, 0, 0.5], ["Sn", "2a", 0, 0, 0]], "relaxed_in": "r²SCAN", "starting_structure": "a calculated one from the Alexandria database"}, "values": {"magnetic_order": "ferromagnetic", "kind_of_order_is_decided_in_this_method": true, "net_moment_μB_per_formula_unit": 8.9, "magnetisation_T": 0.22, "site_moments_μB": {"Y": -0.14, "Fe": 2.24, "Sn": 0.03}, "spin_polarisation_at_fermi_level_percent": -11, "with_spin_orbit": {"sizes_of_spin_moments_μB": {"Fe": 2.24}, "net_spin_moment_μB_per_formula_unit": 8.84}, "without_it_on_the_same_k_points": {"sizes_of_spin_moments_μB": {"Fe": 2.24}, "net_spin_moment_μB_per_formula_unit": 8.85}, "list_of_orders": [{"order": "parallel spins", "energy_meV_per_magnetic_atom": 0}, {"order": "spins opposed in none of the Fe–Fe pairs at 2.18 Å, 1/3 at 3.98 Å and all at 7.47 Å", "energy_meV_per_magnetic_atom": 39}, {"order": "spins opposed in none of the Fe–Fe pairs at 2.18 Å, 2/3 at 3.98 Å and none at 7.47 Å", "energy_meV_per_magnetic_atom": 70}, {"order": "spins opposed in none of the Fe–Fe pairs at 2.18 Å, all at 3.98 Å and all at 7.47 Å", "energy_meV_per_magnetic_atom": 111}, {"order": "spins opposed in all of the Fe–Fe pairs at 2.18 Å, half at 3.98 Å and all at 7.47 Å", "energy_meV_per_magnetic_atom": 223}]}, "ground_state": {"method": "r²SCAN", "program": "dft", "energy_above_hull_meV_per_atom": 94}, "notes_on_the_results": {"notes": ["By their coarse meshes of k-points, the list's energies can be several meV off.", "The polarisation is averaged over about 0.1 eV, and is negative since it favours the minority spin.", "This is the lowest state found from 12 collinear starts. The list's distances and energies, per Fe, are from rougher runs with fewer k-points, on the structure relaxed from parallel spins. With the two compared states relaxed and with the full k-points, the best other state lies 36 meV per Fe higher. The list leaves out further states, from +227 up."]}}